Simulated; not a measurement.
{"subject": "A step of wet etching: the Si–Ge bond of SiHF₂–GeH₃, attacked in water by HF, with 3 further water molecules", "context": "The cluster is a free molecule that stands for one site of SiGe, with no lattice to hold it. The etchant is met in dilute HF. Clusters and etchants are crossed systematically, so this needn't be a workable etch, and one step's rate isn't a film's etch rate.", "cluster_smiles": "F[SiH:1](F)[GeH3:2]", "etchant_smiles": "[FH:3]", "numbered_atoms": "1 is the centre, 2 leaves it, and 3 or an atom like it attacks. Protons on N, O, S and halogens are free to move, so the names are of the starting forms.", "total_charge": 0, "method": {"search": "A learned potential (OrbMol-v2), with a correction for the solvent that we fitted to DFT, searched at random for the complexes, intermediates and saddles, with protons passing directly or by way of the other molecules. It kept only paths on which the named etchant breaks the named bond, though a water may bind the centre too, and which leave the cluster's other bonds whole. So an attack by another of the molecules, on another bond or on a capping group may be faster. Most of that search ran on a quicker network that we taught to copy the potential, which then refined the lowest. All structures are closed shells, so no path by way of radicals, or of the solid's own electrons and holes, was searched.", "structures_and_vibrations": "B3LYP-D4 in PySCF, in a C-PCM continuum of water with SMD's radii (but at least 2 Å for metals), then converged the lowest candidates, followed each saddle downhill to both its ends by relaxations in short steps, and gave the vibrations, by differences of its forces. Its basis is def2-SVP on H to F, and def2-TZVP on heavier atoms without the main groups' f functions, with diffuse functions on N, chalcogens and halogens. Every structure, vibration and energy here is from DFT or beyond. ", "energies": "Final energies are single points by PySCF, in the def2-TZVPD basis with density fitting, in SMD's continuum of water at 25 °C, with SMD18's radii for Br and I and at least 2 Å for each metal. Elements past Kr have def2's scalar-relativistic core potentials, and there is no other relativity, no spin–orbit coupling and no counterpoise correction. The second continuum is C-PCM, with 1.2 times the van der Waals radii (1.32 Å for H, and at least 2.4 Å for metals) and no surface tensions. The values in a vacuum are on the same structures. There most ions with two or more negative charges don't bind their last electrons, which only the basis holds in. CCSD(T) is a composite estimate of its basis limit in a vacuum, with ωB97M-V's solvation energy added: Hartree–Fock in quadruple zeta, MP2's correlation extrapolated from triple and quadruple zeta (both by PySCF), and Psi4's DLPNO-CCSD(T) less its local MP2 in triple zeta, with its normal cut-offs, but for a tight one on pairs and looser ones on triples. The bases are jun-cc-pV(n+d)Z for H, B to F and Al to Cl, cc-pwCVnZ for the d block, and aug-cc-pwCVnZ less its highest diffuse shell for the heavier p block, with core potentials from Cu on. The d block's outer cores and the heavier p block's d shells are correlated, and other cores are frozen. On 14 small reactions of ours, the local approximation was 0.014 eV (0.6% of their mean size) from canonical CCSD(T) on average, and at most 0.04 eV (3%), and bound every complex a little too weakly.", "charges_and_bond_orders": "Charges, Wiberg's bond orders (both in intrinsic atomic orbitals) and frontier levels are ωB97M-V's in SMD. Atoms are numbered by their lines in that point's own structure, and angles are in degrees.", "free_energies": "A free energy adds to each method's energy the zero-point and thermal terms of a rigid rotor and harmonic oscillator, with Grimme's free-rotor entropy for soft modes, at 1 mol/L. Each state is the lowest arrangement that was found for it, with no symmetry number or entropy of conformers, so values are for one bond. Changes of conformer and of hydrogen bonds, the moves of protons away from an intermediate's centre or within the reactants' and products' complexes, and a metal's uptake of water are all taken to be fast.", "barriers_and_rates": "The barrier is the largest rise in free energy along the path, from the separate reactants, their complex, or any intermediate that is reached before that rise's top. B3LYP-D4, with estimated thermal terms, judges which minima off the path are so reached. But where such a minimum seemed deep enough to raise the barrier, and its way in lay within about 30 kJ/mol of that top, ωB97M-V at 25 °C settles it for all methods. Every method's barrier is along the path that is lowest by ωB97M-V, which needn't be its own lowest. Rates are Eyring's, with no tunnelling or recrossing. The continuum is that of pure water at 25 °C at every temperature, which is a rough stand-in for a hot or concentrated bath, and its own entropy is counted in the energy. Bringing molecules together costs a gas's entropy here, so a barrier from the separate reactants probably grows too fast with temperature, by roughly 15 kJ/mol in 100 K, and these rates give no reliable activation energy."}, "known_errors": "These calculations missed their check against measurements, in every method. On 31 measured rates of molecules in water, ωB97M-V's barriers are 13 kJ/mol (17%) off on average, which is over a hundredfold in rate. It orders 49 of 53 clearly different pairs of molecules' rates rightly, but its differences are about as far off as the measured ones are large. Against 19 etch rates of Si, Ge and their compounds, each taken as one site's barrier, it's 27 kJ/mol (30%) off, and orders only 16 of 21 clear pairs rightly, so it doesn't predict selectivities. Its 22 activation energies are 30 kJ/mol (51%) too low on average. No molecule tested an oxidation, fluoride's attack on Si, or any bond of Si or Ge but Si–O, and nothing tested HfO₂, ZrO₂, a low-k film or any III–V compound but AlN. For bonds of Ge, ωB97M-V rightly makes SiGe slower than Si in TMAH, but with a barrier 40 kJ/mol (46%) too high. That of Ge in H₂O₂ is 57 (83%) too high, which wrongly makes it slower than Si there, though it really etches far faster. In our own tests, three new searches in place of the one, with an earlier and less thorough way of following them up, moved 102 barriers by 4 kJ/mol (6%) on average, 13 of them by over 10, and by at most 26. Converging and vibrating the structures again in a triple-zeta basis on every atom moved 21 smaller cases' barriers by 1.2 kJ/mol (1.4%) on average, and by at most 4. The forces leave out the grid's response. Adding it, on a finer grid, moved 34 structures' free energies by 0.3 kJ/mol on average (0.4% of a typical barrier), and by at most 3.", "separate_reactants": {"about": "The zero of every level is the cluster alone at 1 mol/L, and the etchant together with its waters at 1 mol/L, each in the continuum.", "cluster": {"centre": "Si2", "centre's_charge": 1.38, "centre's_neighbours": [{"atoms": "Si2–Ge4", "group": "GeH₃, which leaves", "length_ang": 2.385, "bond_order": 0.95, "charge": 0.19}, {"atoms": "Si2–F1", "group": "F", "length_ang": 1.622, "bond_order": 0.63, "charge": -0.59, "hydrogen_bonds_accepted": 0, "angle_from_the_leaving_atom": 110}, {"atoms": "Si2–F3", "group": "F", "length_ang": 1.622, "bond_order": 0.63, "charge": -0.59, "hydrogen_bonds_accepted": 0, "angle_from_the_leaving_atom": 110}, {"atoms": "Si2–H5", "group": "H", "length_ang": 1.476, "bond_order": 0.88, "charge": -0.18, "angle_from_the_leaving_atom": 119}], "highest_filled_eV": -10.286, "lowest_empty_eV": 1.073}, "etchant_with_its_waters": {"molecules": "HF + 3 H₂O", "highest_filled_eV": -11.694}}, "mechanism": "associative: the centre takes a new group, and the bond breaks afterwards", "lowest_path_found": [{"point": "the reactants' complex", "molecules": "GeSiH₄F₂ + HF + 3 H₂O", "free_energy_at_25_C_kJ_per_mol": {"ωB97M-V": 28.6, "PBE0-D3(BJ)": 30.7, "r²SCAN-D4": 29.5, "LC-ωPBE-D3(BJ)": 30.3, "CCSD(T)": 33.6, "ωB97M-V in C-PCM": 31.2}, "energy_without_thermal_terms_by_ωB97M-V_kJ_per_mol": -22.4, "centre": "Si2", "centre's_charge": 1.35, "centre's_neighbours": [{"atoms": "Si2–Ge4", "group": "GeH₃, which leaves", "length_ang": 2.384, "bond_order": 0.94, "charge": 0.19}, {"atoms": "Si2–F1", "group": "F", "length_ang": 1.625, "bond_order": 0.62, "charge": -0.59, "hydrogen_bonds_accepted": 0, "angle_from_the_leaving_atom": 113}, {"atoms": "Si2–F3", "group": "F", "length_ang": 1.641, "bond_order": 0.59, "charge": -0.61, "hydrogen_bonds_accepted": 0, "angle_from_the_leaving_atom": 105}, {"atoms": "Si2–H9", "group": "H", "length_ang": 1.471, "bond_order": 0.88, "charge": -0.18, "angle_from_the_leaving_atom": 122}]}, {"point": "saddle 1", "what": "Between the two ends of its descents, Si2–F5 forms and H13 moves from F5 to O8.", "unstable_mode_per_cm": "133i", "that_mode_mostly_changes": ["Si2–F5", "O8–H13", "F5–H13"], "free_energy_at_25_C_kJ_per_mol": {"ωB97M-V": 25.7, "PBE0-D3(BJ)": 28.0, "r²SCAN-D4": 24.0, "LC-ωPBE-D3(BJ)": 27.1, "CCSD(T)": 33.7, "ωB97M-V in C-PCM": 31.7}, "energy_without_thermal_terms_by_ωB97M-V_kJ_per_mol": -20.3, "note": "By ωB97M-V, with the thermal terms, it lies under a neighbouring minimum, and so is no barrier from that side.", "centre": "Si2", "centre's_charge": 1.35, "centre's_neighbours": [{"atoms": "Si2–Ge4", "group": "GeH₃, which leaves", "length_ang": 2.382, "bond_order": 0.95, "charge": 0.19}, {"atoms": "Si2–F1", "group": "F", "length_ang": 1.645, "bond_order": 0.58, "charge": -0.61, "hydrogen_bonds_accepted": 0, "angle_from_the_leaving_atom": 105}, {"atoms": "Si2–F3", "group": "F", "length_ang": 1.634, "bond_order": 0.6, "charge": -0.58, "hydrogen_bonds_accepted": 1, "angle_from_the_leaving_atom": 113}, {"atoms": "Si2–F5", "group": "FH", "length_ang": 2.431, "bond_order": 0.13, "charge": -0.6, "hydrogen_bonds_accepted": 0, "angle_from_the_leaving_atom": 79}, {"atoms": "Si2–H9", "group": "H", "length_ang": 1.469, "bond_order": 0.89, "charge": -0.18, "angle_from_the_leaving_atom": 124}], "other_changing_bonds": [{"atoms": "F5–H13", "length_ang": 1.127, "bond_order": 0.42}, {"atoms": "O8–H13", "length_ang": 1.223, "bond_order": 0.41}]}, {"point": "intermediate 1", "what": "an adduct", "molecules": "GeSiH₄F₃⁻ + H₃O⁺ + 2 H₂O", "free_energy_at_25_C_kJ_per_mol": {"ωB97M-V": 16.0, "PBE0-D3(BJ)": 18.9, "r²SCAN-D4": 13.7, "LC-ωPBE-D3(BJ)": 17.9, "CCSD(T)": 25.6, "ωB97M-V in C-PCM": 30.0}, "energy_without_thermal_terms_by_ωB97M-V_kJ_per_mol": -44.5, "centre": "Si2", "centre's_charge": 1.39, "centre's_neighbours": [{"atoms": "Si2–Ge4", "group": "GeH₃, which leaves", "length_ang": 2.397, "bond_order": 0.91, "charge": 0.12}, {"atoms": "Si2–F1", "group": "F", "length_ang": 1.717, "bond_order": 0.48, "charge": -0.66, "hydrogen_bonds_accepted": 0, "angle_from_the_leaving_atom": 92}, {"atoms": "Si2–F3", "group": "F", "length_ang": 1.667, "bond_order": 0.56, "charge": -0.59, "hydrogen_bonds_accepted": 1, "angle_from_the_leaving_atom": 116}, {"atoms": "Si2–F5", "group": "F", "length_ang": 1.807, "bond_order": 0.4, "charge": -0.62, "hydrogen_bonds_accepted": 1, "angle_from_the_leaving_atom": 90}, {"atoms": "Si2–H9", "group": "H", "length_ang": 1.479, "bond_order": 0.87, "charge": -0.21, "angle_from_the_leaving_atom": 129}]}, {"point": "saddle 2", "what": "Between the two ends of its descents, Si2–Ge4 breaks.", "unstable_mode_per_cm": "111i", "that_mode_mostly_changes": ["Si2–Ge4"], "free_energy_at_25_C_kJ_per_mol": {"ωB97M-V": 64.1, "PBE0-D3(BJ)": 67.0, "r²SCAN-D4": 56.5, "LC-ωPBE-D3(BJ)": 83.2, "CCSD(T)": 70.8, "ωB97M-V in C-PCM": 75.8}, "energy_without_thermal_terms_by_ωB97M-V_kJ_per_mol": 18.6, "centre": "Si2", "centre's_charge": 1.74, "centre's_neighbours": [{"atoms": "Si2–Ge4", "group": "GeH₃, which leaves", "length_ang": 3.031, "bond_order": 0.31, "charge": -0.29}, {"atoms": "Si2–F1", "group": "F", "length_ang": 1.612, "bond_order": 0.62, "charge": -0.57, "hydrogen_bonds_accepted": 0, "angle_from_the_leaving_atom": 85}, {"atoms": "Si2–F3", "group": "F", "length_ang": 1.606, "bond_order": 0.63, "charge": -0.58, "hydrogen_bonds_accepted": 0, "angle_from_the_leaving_atom": 88}, {"atoms": "Si2–F5", "group": "F", "length_ang": 1.63, "bond_order": 0.6, "charge": -0.6, "hydrogen_bonds_accepted": 0, "angle_from_the_leaving_atom": 171}, {"atoms": "Si2–H9", "group": "H", "length_ang": 1.459, "bond_order": 0.85, "charge": -0.17, "angle_from_the_leaving_atom": 70}]}, {"point": "intermediate 2", "what": "an intermediate with the bond broken and a new group on the centre", "molecules": "SiHF₃ + GeH₃⁻ + H₃O⁺ + 2 H₂O", "free_energy_at_25_C_kJ_per_mol": {"ωB97M-V": 45.2, "PBE0-D3(BJ)": 51.4, "r²SCAN-D4": 39.0, "LC-ωPBE-D3(BJ)": 66.0, "CCSD(T)": 47.9, "ωB97M-V in C-PCM": 50.8}, "energy_without_thermal_terms_by_ωB97M-V_kJ_per_mol": 7.9, "centre": "Si2", "centre's_charge": 1.86, "centre's_neighbours": [{"atoms": "Si2–Ge4", "group": "GeH₃, which leaves", "length_ang": 3.745, "bond_order": 0.04, "charge": -0.33}, {"atoms": "Si2–F1", "group": "F", "length_ang": 1.591, "bond_order": 0.66, "charge": -0.57, "hydrogen_bonds_accepted": 0, "angle_from_the_leaving_atom": 85}, {"atoms": "Si2–F3", "group": "F", "length_ang": 1.594, "bond_order": 0.65, "charge": -0.56, "hydrogen_bonds_accepted": 0, "angle_from_the_leaving_atom": 79}, {"atoms": "Si2–F5", "group": "F", "length_ang": 1.593, "bond_order": 0.66, "charge": -0.57, "hydrogen_bonds_accepted": 0, "angle_from_the_leaving_atom": 165}, {"atoms": "Si2–H9", "group": "H", "length_ang": 1.451, "bond_order": 0.87, "charge": -0.17, "angle_from_the_leaving_atom": 55}], "imaginary_modes_counted_as_real_per_cm": ["21i"]}, {"point": "saddle 3", "what": "Between the two ends of its descents, H14 moves from O8 to Ge4 and H18 moves from O6 to O8.", "unstable_mode_per_cm": "345i", "that_mode_mostly_changes": ["O8–H18", "O6–H18"], "free_energy_at_25_C_kJ_per_mol": {"ωB97M-V": 53.4, "PBE0-D3(BJ)": 58.5, "r²SCAN-D4": 45.0, "LC-ωPBE-D3(BJ)": 76.1, "CCSD(T)": 61.5, "ωB97M-V in C-PCM": 61.3}, "energy_without_thermal_terms_by_ωB97M-V_kJ_per_mol": 12.1, "centre": "Si2", "centre's_charge": 1.85, "centre's_neighbours": [{"atoms": "Si2–Ge4", "group": "GeH₃, which leaves", "length_ang": 4.274, "bond_order": 0, "charge": -0.35}, {"atoms": "Si2–F1", "group": "F", "length_ang": 1.594, "bond_order": 0.65, "charge": -0.57, "hydrogen_bonds_accepted": 0, "angle_from_the_leaving_atom": 77}, {"atoms": "Si2–F3", "group": "F", "length_ang": 1.606, "bond_order": 0.64, "charge": -0.58, "hydrogen_bonds_accepted": 0, "angle_from_the_leaving_atom": 123}, {"atoms": "Si2–F5", "group": "F", "length_ang": 1.594, "bond_order": 0.65, "charge": -0.57, "hydrogen_bonds_accepted": 0, "angle_from_the_leaving_atom": 131}, {"atoms": "Si2–H9", "group": "H", "length_ang": 1.449, "bond_order": 0.86, "charge": -0.19, "angle_from_the_leaving_atom": 39}], "other_changing_bonds": [{"atoms": "O6–H18", "length_ang": 1.163, "bond_order": 0.46}, {"atoms": "O8–H14", "length_ang": 1.024, "bond_order": 0.68}, {"atoms": "O8–H18", "length_ang": 1.261, "bond_order": 0.37}]}, {"point": "the products' complex", "molecules": "SiH₂OF₃⁻ + GeH₄ + H₃O⁺ + H₂O", "free_energy_at_25_C_kJ_per_mol": {"ωB97M-V": -83.6, "PBE0-D3(BJ)": -66.5, "r²SCAN-D4": -85.1, "LC-ωPBE-D3(BJ)": -76.8, "CCSD(T)": -74.3, "ωB97M-V in C-PCM": -70.5}, "energy_without_thermal_terms_by_ωB97M-V_kJ_per_mol": -137.3, "centre": "Si2", "centre's_charge": 1.77, "centre's_neighbours": [{"atoms": "Si2–Ge4", "group": "GeH₄, which leaves", "length_ang": 4.329, "bond_order": 0, "charge": 0.39}, {"atoms": "Si2–F1", "group": "F", "length_ang": 1.642, "bond_order": 0.59, "charge": -0.61, "hydrogen_bonds_accepted": 0}, {"atoms": "Si2–F3", "group": "F", "length_ang": 1.73, "bond_order": 0.47, "charge": -0.63, "hydrogen_bonds_accepted": 1}, {"atoms": "Si2–F5", "group": "F", "length_ang": 1.71, "bond_order": 0.5, "charge": -0.66, "hydrogen_bonds_accepted": 0}, {"atoms": "Si2–O7", "group": "OH", "length_ang": 1.694, "bond_order": 0.65, "charge": -0.84, "hydrogen_bonds_accepted": 1}, {"atoms": "Si2–H9", "group": "H", "length_ang": 1.473, "bond_order": 0.83, "charge": -0.25}], "imaginary_modes_counted_as_real_per_cm": ["23i"]}], "barrier": {"at_25_C_kJ_per_mol": {"ωB97M-V": 64.1, "PBE0-D3(BJ)": 67.0, "r²SCAN-D4": 56.5, "LC-ωPBE-D3(BJ)": 83.2, "CCSD(T)": 70.8, "ωB97M-V in C-PCM": 75.8}, "range_over_the_methods_kJ_per_mol": 26.7, "that_range_as_percent_of_ωB97M-V's_barrier": 42, "by_ωB97M-V_it_runs": "from the separate reactants to saddle 2", "its_parts_by_ωB97M-V_kJ_per_mol": {"energy_in_a_vacuum": 62.8, "the_continuum": -44.1, "zero_point_energy": 0.9, "thermal_enthalpy": 3.1, "minus_T_times_entropy": 41.5}, "the_same_rise_by_the_structures'_B3LYP-D4_kJ_per_mol": 86.6}, "rates": [{"celsius": 25, "barrier_by_ωB97M-V_kJ_per_mol": 64.1, "log10_of_the_rate_per_second_with_1_mol_per_L_of_etchant": {"ωB97M-V": 1.6, "PBE0-D3(BJ)": 1.1, "r²SCAN-D4": 2.9, "LC-ωPBE-D3(BJ)": -1.8, "CCSD(T)": 0.4, "ωB97M-V in C-PCM": -0.5}, "log10_of_the_dilute_rate_constant_from_the_separate_reactants_by_ωB97M-V_L_per_mol_s": 1.6}, {"celsius": 80, "barrier_by_ωB97M-V_kJ_per_mol": 72.7, "log10_of_the_rate_per_second_with_1_mol_per_L_of_etchant": {"ωB97M-V": 2.1, "PBE0-D3(BJ)": 1.7, "r²SCAN-D4": 3.2, "LC-ωPBE-D3(BJ)": -0.7, "CCSD(T)": 1.1, "ωB97M-V in C-PCM": 0.4}}], "net_reaction": {"about": "That bond's reaction with the neutral reagent, between separate molecules in the continuum with no explicit water, each at 1 mol/L but for water, which is pure. Against eight measured equilibria, ωB97M-V's net reactions are 28 kJ/mol (109%) too favourable for the four in which HF replaces a borate's OH, and 6 (47%) off on average for the rest. Against the NBS tables (Wagman et al., J. Phys. Chem. Ref. Data 11, Suppl. 2, 1982), ωB97M-V in SMD hydrates a lone HF 14 kJ/mol (43%) too weakly, and a water 4 kJ/mol (16%) too strongly, which by itself makes the side with HF too high.", "smiles": "F + F[SiH](F)[GeH3] >> F[SiH](F)F + [GeH4]", "free_energy_at_25_C_kJ_per_mol": {"ωB97M-V": -138.0, "PBE0-D3(BJ)": -122.1, "r²SCAN-D4": -139.4, "LC-ωPBE-D3(BJ)": -127.5, "CCSD(T)": -138.3, "ωB97M-V in C-PCM": -141.9}, "energy_without_thermal_terms_by_ωB97M-V_kJ_per_mol": -131.9}, "other_saddles_or_held_points": {"about": "These are the structures' own B3LYP-D4 energies, with no thermal terms, above the reactants' complex. None is on the paths above.", "list": [{"between": ["an adduct", "an adduct"], "is_a_saddle": true, "energy_kJ_per_mol": 45.8, "changing_bonds_ang": ["Si–F 2.14", "F–H 1.14", "O–H 1.21"]}, {"between": ["the products' complex", "an adduct"], "is_a_saddle": true, "energy_kJ_per_mol": 80.5, "changing_bonds_ang": ["Si–Ge 2.96", "Ge–H 2.30", "O–H 1.36", "O–H 1.10"]}]}, "starts_in_the_search": 8137, "series": ["Si–GeH₃, with H or F on the centre, in which what changes is the number of F groups on the centre", "SiHF₂–GeH₃ with each etchant"], "structures_ang": {"the separate cluster": ["F -2.198 0.396 0.421", "Si -0.675 0.909 0.205", "F -0.264 1.556 1.635", "Ge 0.748 -0.937 -0.296", "H -0.744 2.029 -0.755", "H 2.191 -0.422 -0.421", "H 0.292 -1.558 -1.626", "H 0.650 -1.973 0.837"], "the reactants' complex": ["F 1.932 1.468 -1.571", "Si 1.201 0.018 -1.618", "F 2.106 -0.730 -2.766", "Ge -1.004 0.098 -2.519", "F -0.155 -1.657 2.875", "O -1.713 -0.914 1.177", "O 1.344 0.693 2.598", "O -0.131 1.098 0.357", "H 1.524 -0.747 -0.404", "H -0.959 -0.168 -4.036", "H -1.857 -0.994 -1.847", "H -1.645 1.472 -2.261", "H -0.825 -1.393 2.153", "H -1.243 -0.125 0.792", "H -1.810 -1.539 0.439", "H 0.946 -0.179 2.802", "H 2.278 0.505 2.413", "H -0.443 2.010 0.254", "H 0.455 1.086 1.159"], "saddle 1": ["F -3.668 0.541 -1.093", "Si -2.115 0.041 -1.305", "F -1.381 1.501 -1.342", "Ge -1.613 -1.202 0.665", "F 0.158 -0.678 -1.786", "O 2.358 -1.448 1.493", "O 0.743 2.456 0.360", "O 1.931 0.237 -0.545", "H -2.168 -0.539 -2.654", "H -1.165 -2.626 0.295", "H -2.859 -1.287 1.569", "H -0.484 -0.500 1.439", "H 1.013 -0.249 -1.191", "H 1.508 -1.526 1.956", "H 2.977 -1.121 2.166", "H 1.141 3.295 0.080", "H -0.070 2.374 -0.170", "H 1.578 1.092 -0.169", "H 2.117 -0.361 0.232"], "intermediate 1": ["F -3.456 -0.870 0.229", "Si -2.118 -0.350 -0.714", "F -2.151 1.136 0.042", "Ge -0.682 -1.996 0.273", "F -0.734 0.266 -1.699", "O 1.337 1.292 -0.607", "O 2.904 -0.540 0.261", "O 0.037 2.276 1.358", "H -2.894 -0.439 -1.969", "H -1.427 -3.308 0.612", "H -0.106 -1.462 1.608", "H 0.532 -2.373 -0.608", "H 0.576 0.860 -1.105", "H 0.897 1.738 0.211", "H 1.966 0.551 -0.275", "H 3.700 -0.642 -0.286", "H 2.451 -1.399 0.212", "H 0.023 3.246 1.401", "H -0.856 2.015 1.057"], "saddle 2": ["F 1.799 0.278 -1.458", "Si 1.849 1.719 -0.738", "F 1.816 1.594 0.863", "Ge -1.176 1.536 -0.729", "F 3.441 2.015 -0.924", "O 1.797 -2.126 0.263", "O -0.108 -0.798 1.321", "O -2.393 -1.917 1.078", "H 1.272 2.883 -1.402", "H -2.532 0.765 -0.435", "H -1.641 2.995 -0.333", "H -1.324 1.667 -2.299", "H -0.213 0.006 0.719", "H 0.636 -1.382 0.903", "H 1.554 -3.020 -0.028", "H -2.902 -1.258 0.574", "H 2.008 -1.639 -0.553", "H -2.874 -2.021 1.916", "H -1.010 -1.295 1.263"], "intermediate 2": ["F 1.614 0.115 -0.910", "Si 1.454 1.680 -0.672", "F 1.088 1.896 0.864", "Ge -2.229 1.000 -0.711", "F 2.909 2.300 -0.862", "O 0.683 -2.722 -0.850", "O -0.813 -1.412 0.822", "O 0.683 -0.439 2.711", "H 0.501 2.299 -1.574", "H -3.816 0.944 -0.650", "H -2.078 2.527 -0.297", "H -2.108 1.228 -2.280", "H -1.240 -0.586 0.304", "H -0.235 -1.923 0.158", "H 0.168 -3.271 -1.464", "H -0.207 -1.040 1.553", "H 1.141 -2.076 -1.413", "H 1.495 -0.956 2.844", "H 0.990 0.438 2.426"], "saddle 3": ["F -1.577 -2.171 -1.441", "Si -1.516 -0.628 -1.834", "F -2.983 -0.343 -2.424", "Ge -0.627 -0.560 2.346", "F -0.572 -0.442 -3.105", "O 1.775 1.437 -0.696", "O 0.922 -1.027 -0.839", "O 0.541 2.277 1.214", "H -1.301 0.303 -0.745", "H -2.009 -1.173 1.834", "H -0.662 -1.259 3.778", "H 0.272 -1.714 1.670", "H 0.805 -1.350 0.082", "H 0.134 1.452 1.661", "H 1.484 1.898 -1.502", "H 1.504 0.466 -0.797", "H 1.149 2.663 1.869", "H 1.193 1.864 0.216", "H 1.469 -1.693 -1.287"], "the products' complex": ["F -2.007 -1.056 1.242", "Si -1.259 -1.849 0.015", "F 0.173 -1.956 0.980", "Ge -1.029 2.474 0.020", "F -2.662 -1.708 -0.952", "O 2.265 -0.336 1.466", "O -0.389 -0.914 -1.097", "O 1.861 0.209 -0.944", "H -1.331 -3.320 -0.034", "H -2.313 1.735 -0.389", "H -0.317 1.702 1.142", "H -1.387 3.887 0.517", "H 2.135 0.050 0.059", "H 1.531 -0.990 1.494", "H 3.077 -0.840 1.638", "H -0.912 -0.600 -1.851", "H -0.094 2.591 -1.197", "H 1.732 1.167 -1.074", "H 0.925 -0.246 -1.038"]}, "run_times": ["search by a learned potential (OrbMol-v2) plus a model of solvation, 2 runs (11 to 19 atoms): 238 to 840 s each on 16 vCPUs (AMD EPYC).", "convergence of saddles, with the descents to their ends, by B3LYP-D4 in C-PCM water, in PySCF, 6 runs (19 atoms): 337 to 872 s each on 8 vCPUs (AMD EPYC, Intel Xeon).", "relaxation of the lowest candidates by B3LYP-D4 in C-PCM water, in PySCF, 5 runs (19 atoms): 72 to 331 s each on 8 vCPUs (AMD EPYC, Intel Xeon).", "vibrations by B3LYP-D4 in C-PCM water, in PySCF, 7 runs (19 atoms): 281 to 394 s each on 16 vCPUs (AMD EPYC, Intel Xeon).", "search by a learned potential (OrbMol-v2) plus a model of solvation, 4 runs (2 to 8 atoms): 11 to 22 s each on 4 vCPUs (AMD EPYC).", "relaxation of the lowest candidates by B3LYP-D4 in C-PCM water, in PySCF, 5 runs (2 to 11 atoms): 12 to 117 s each on 4 vCPUs (AMD EPYC).", "vibrations by B3LYP-D4 in C-PCM water, in PySCF, 5 runs (2 to 11 atoms): 7 to 113 s each on 4 vCPUs (AMD EPYC).", "def2-TZVPD single points in PySCF, in four functionals in SMD water, and in ωB97M-V also in C-PCM and a vacuum, 12 runs (2 to 19 atoms): 11 to 421 s each on 4 vCPUs (AMD EPYC, Intel Xeon)."]}